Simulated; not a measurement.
{"film": "Rh", "face": "Rh(111)", "precursor": "Rh(CH2CHCHCH2)Cp", "co_reactants": ["N2H4"], "abbreviations": {"CpH": "cyclopentadiene, C5H6", "Cp": "cyclopentadienyl, C5H5"}, "about": "A calculated cycle of thermal atomic layer deposition (ALD), in growth on one face of the film itself, so it says nothing of nucleation on another material. Its values are calculated, and use a measurement only where they say so. The precursor and the process may never have been tried, and volatility wasn't calculated. * marks an adsorbed species, (g) a gas and (s) a solid. Formulas show which atoms are joined, and no multiple bonds.", "caveat": "In rev-vdW-DF2's tests of this slab with Cl, CO and an adatom, a finer k-mesh than the energies' moved an energy of adsorption by up to 0.01 eV (0.6%), a wider cell (where the site was the same) by 0.04 eV (2.1%), and more held layers by 0.06 eV (3.0%), where the percentages are of those energies' mean size. The clean slab has no moment in rev-vdW-DF2, but r²SCAN+rVV10 has a magnetic state that is 3 meV an atom lower, which isn't used.", "series": ["Thermal ALD on Rh(111) with N2H4, in which the metal's precursor changes", "Thermal ALD on Rh(111) from Rh(CH2CHCHCH2)Cp, in which the co-reactant changes", "Thermal ALD from Rh(CH2CHCHCH2)Cp and N2H4, in which the film or its face changes"], "conditions": "Rh(CH2CHCHCH2)Cp at 10 Pa for 2 s, then N2H4 at 100 Pa for 10 s, each followed by 5 s in vacuum.", "method": {"slab": "The slab was cut from the crystal at rev-vdW-DF2's lattice (a = 3.811 Å), and is 6.6 Å thick, with its lowest 50% of atoms held.", "dft": "Plane-wave PAW DFT in our DFT code. Each adsorbed fragment and each step was calculated alone on a slab about 11 to 14 Å wide. Learned potentials proposed poses and paths, and rev-vdW-DF2 gave the structures and the adsorbates' harmonic vibrations. r²SCAN+rVV10, optB88-vdW and RPBE are single points on those. optB88-vdW is close kin to rev-vdW-DF2, so their agreement shows little. RPBE has no dispersion, and can leave a molecule unbound on those structures, which acts as a false barrier to its landing, so its kinetics means little for bulky precursors.", "network": "The steps were listed by rule: the loss of each ligand, the scissions of small fragments, chosen transfers of H and of ligands, and the ways to volatile products. A step outside that list may be faster. A metal complex or silane that any of our cycles doses is taken only in the pose in which it lands, even where a step makes it on the face. Some have a form that is lower by 0.2 to about 2 eV, so such a step can be far too slow. A larger ligand breaks down only by the one or two routes that a rough search with the learned potential PET-MAD found easiest, and takes H in one order. That choice matters: for one Ru precursor, adding other cycles' carbon fragments cut the growth 7 to 600 times, and the precursor's own deposition thousands of times.", "rates": "Harmonic transition-state theory, on the adsorbates' own modes less a saddle's lowest, with those under 50 cm⁻¹ raised to that, and ideal gases with their full entropy. There's no tunnelling, and equivalent paths count once. Diffusion and a molecule's landing in its adsorbed state are assumed to have no barrier. An atom joins or leaves a solid, with no barrier, as a bare adatom. On a flat face a lone one usually lies well above the solid, so the last ligand may leave more easily at a real step or island. A metal atom can also do so with one of the face's O, as at a kink, and in a further run with one halogen. Either can give etching, which may or may not be real. Where DFT's layers of a compound film's own elements, or of Al or Zn, gather into islands, atoms also pass straight between those and the solids, which can speed etching as well as growth, though a step's values are a lone adatom's. Other atoms first have to leave theirs.", "simulation": "Our own mean-field rate equations, with 15 sites a nm² and nothing fitted to measurements, ran from the clean face for up to 100 cycles. Residues can go on building up for thousands, so even a growth that isn't marked as still changing may later fall, or stop. By-products never return, one with a metal, Si or B but no C or H leaves no faster than its vapour pressure in that functional allows (where it isn't also a reactant, and the calculated solids and 100 Pa of O2 can make it up; RPBE's is often many powers of ten above the others', and can give false etching), and the face keeps its structure. In a cycle, residues stay on top and block the face, and a solid that their chemical potentials favour is only noted. The precursor was also run by itself, on the steps that all its cycles on this face share, and once more with its metal's carbides, nitrides, oxides and phosphides free to grow and one atomic layer of the film within reach. Any carbon of its own can also become graphite, with no barrier, in a third such run, and in no other. In those three its own O, and its N except on a nitride, are crowded as its other fragments are. No other solid has a surface of its own, so the model can miss the growth of an oxide that ends a real window. The cycles ended sooner only where they repeated exactly, or were very slow to integrate. Any others are marked as still changing if their deposit varied by over 5% plus 0.005 atoms a nm² in the last 30, unless they swing. A swing's mean can depend on the time steps. Bare foreign adatoms that are under 1e-20 a site name no solid, unless the face also holds islands of them, or bare carbon chains.", "crowding": "A fragment's binding weakens as in DFT's layers of it, or of one with the same two or more atoms other than H, and steeply beyond the densest, which a small cell can make too sharp for a large ligand. Any other, and NH3, is raised by the layer's spreading pressure times its van der Waals footprint, and if it's volatile by at most its binding. Any attraction in DFT's layers is left out, unless single atoms gather into islands. A gas with a calculated vapour pressure counts as volatile above 1e-4 Pa, a sharp switch that can itself start or stop the growth. Only this cycle's own layers lend their curves, so another cycle on this face may crowd the same fragment differently. A molecule that may lie on top of the layer takes almost no room, so one that evaporates slowly can pile up past a layer. A metal complex's saddle is raised as its reactants are, and any other by the mean of its two sides. There are no hydrogen bonds between unlike species, so NH3 and H2O are hindered too much. In 5678 of our rev-vdW-DF2 calculations of a fragment or a saddle in a layer of another, made after this rule was chosen, the mean rise was 0.52 eV, and 0.80 eV by this rule, whose mean error was 0.50 eV (77% of the rises' mean size). 40% of those layers were of O, CO, Cl or F, and 75% on pure metals. A full layer can jam, since a step's products need their whole size in it, which can give a false lack of growth. Growth can be very sensitive to those sizes: making one residue 7% smaller cut one cycle's a hundredfold, and giving fragments that differ only in H their own sizes, in place of one, moved some onsets by over 200 K, in several functionals alike. The model also assumes that H crowds only H, that bare metal atoms crowd only each other, that a co-reactant's own O, N, halogen, Si, B, Al or Zn species crowd only each other (but for O beside a halide or oxide precursor), and that all the rest crowd each other. In DFT's layers those groups do crowd each other. The assumption stands in for a real layer's defects and for reactions on top of it, so the groups' amounts can add up to more than a real face holds. One further run has a single group. Where a layer was calculated in two cells, and its lone fragment binds more strongly in the wider one than in the narrower, that gain counts as part of the crowding here, also for the fragments that take its curve, and so isn't in the printed steps."}, "checks_against_measurements": ["This model missed our pass mark against published processes (70% of each outcome right, and temperatures within 50 K, better than guessing their median and 75% in order). So did an earlier version, whose cases guided its changes. It ran at its own doses, on flat faces, and is fitted to no case, but wasn't built blind to any. Growth counted, self-limited or not, at any temperature that the paper tried, unless one foreign solid stayed favoured. The figures are rev-vdW-DF2's. Its new cases are too few for a pass. Of 6 processes that grew the metal, it grew it in 3, but all of those are just old cases with one more dose. In 6 that grew an oxide or a nitride, it grew no metal, but nothing else either. For 7 precursors, its temperatures of decomposition were a mean 219 K from the published ones (42% of the absolute temperature; +162 K with its sign), or 120 K (23%; +40 K) if their carbon can become graphite, against 85 K for guessing their median. Many of the published ones are only upper bounds, and one is disputed. On the old cases, which are no test of the changes, it grew the metal in 19 of the 24 that did (RPBE in 4, and rev-vdW-DF2 in 2 if every adsorbate crowds every other), and wrongly in 3 of the 11 that didn't. It was off by 78 K (16%; +58 K) in 18 lowest reported temperatures of growth, against 47 K for guessing, and by 267 K (50%; +255 K) in 8 of decomposition, or 126 K (24%; +37 K) with graphite, against 86 K. Temperatures outside 50 to 650 °C count as those ends, and without graphite 9 of the 15 precursors didn't decompose below 650 °C. Most of the processes that grew the metal burn the ligands of Ru, Rh or Ir, and none confirms the model's growth from a chloride, or of a silicide or an aluminide.", "Against the tabulated enthalpies of 26 whole reactions of 12 precursors (halides, carbonyls and RuO₄), for each molecule of precursor, the mean absolute error was 1.57 eV (47% of the mean size) in rev-vdW-DF2, 1.59 (47%) in r²SCAN+rVV10, 1.94 (57%) in optB88-vdW and 1.76 (52%) in RPBE. Every one was too far uphill in every method, so the methods' spread doesn't show this error. VASP repeated three of them in all but RPBE, and was a further 0.05 to 0.36 eV uphill (2% to 13% of the error). In rev-vdW-DF2, 93 differences between them of over 0.3 eV (5.1 on average) were 15% off, and 95% had the right sign. So rev-vdW-DF2 missed our pass mark (0.5 eV and 15%). For 3 that burn two precursors' ligands, the mean absolute error was 5.53 eV (8.9% of the mean size) in rev-vdW-DF2, 4.46 (7.1%) in r²SCAN+rVV10, 5.67 (9.1%) in optB88-vdW and 4.88 (7.8%) in RPBE. So rev-vdW-DF2 missed our pass mark (the same).", "Against 15 barriers of small molecules on Ru, Rh, Ir and NiAl, derived from measurements (three are those of functionals that match molecular beams, one of them RPBE), the mean absolute error was 0.41 eV (46% of the mean size) in rev-vdW-DF2, 0.50 (55%) in r²SCAN+rVV10, 0.35 (39%) in optB88-vdW and 0.16 (18%) in RPBE. On average rev-vdW-DF2 put the 7 from the gas 0.56 eV (77%) too low, the 5 splittings on the surface 0.29 eV (31%) too low and the 3 recombinations 0.28 eV (22%) too high. In rev-vdW-DF2, 29 differences between them of over 0.2 eV (0.87 on average) were 58% off, and 86% had the right sign. So rev-vdW-DF2 missed our pass mark (0.2 eV and 25%, with differences under 50% off and 85% right in sign). RPBE met it. Trends between faces are barely tested. No measured case had a halogen, a precursor or a large ligand, or was on Mo or a silicide.", "Against 9 binding energies of H, O and small molecules on Ru, Rh and Ir, derived from measurements, the mean absolute error was 0.33 eV (29% of the mean size) in rev-vdW-DF2, 0.49 (43%) in r²SCAN+rVV10, 0.33 (29%) in optB88-vdW and 0.29 (25%) in RPBE. In rev-vdW-DF2, all of them were too strong. RPBE's error is mostly that of NH₃ and two alkanes, which it binds too weakly or not at all. In rev-vdW-DF2, 7 differences between them of over 0.2 eV (0.61 on average) were 25% off, and 100% had the right sign. So rev-vdW-DF2 missed our pass mark (0.2 eV and 25%, with differences under 50% off and 85% right in sign). Trends between faces are barely tested. No measured case had a halogen, a precursor or a large ligand, or was on Mo or a compound."], "this_network": {"fragments": 72, "steps": {"with a saddle": 102, "with an estimated top": 1}, "layers": 14}, "how_steps_are_given": "Each functional's list is the reaction energy and the barrier (electronic, in eV), and log10 of the rate constant per second at 200, 300 and 400 °C. All are for the bare face, and count from reactants that lie apart, so crowding changes them. A rate is the constant times each reactant's coverage, and a landing's is for one site at its dose's pressure. The bonds and the prefactor are rev-vdW-DF2's, and the prefactor goes with the electronic barrier at 300 °C. The lists of fastest steps rank only scissions, chosen transfers and desorption, and not additions or most other reverse steps, which may be faster.", "cycle": {"simulation": "rev-vdW-DF2's at 375 °C", "outcome": "self-limited growth", "its last cycle's balance for each Rh atom, to two figures, without traces but with side reactions, which an endless supply of gas can make huge": "Rh(CH2CHCHCH2)Cp(g) + 610 N2H4(g) → Rh(s) + 0.051 CpH(g) + 160 NHNH(g) + 8.7 HCN(g) + 1100 H2(g) + 440 N2(g) + 0.32 NH3(g)", "route": "One closed route along that cycle's net flows, for one unit of Rh. Others run beside it, so its net reaction needn't be the balance.", "net": {"reaction": "Rh(CH2CHCHCH2)Cp(g) + 9/2 N2H4(g) → Rh(s) + 9 HCN(g) + 10 H2(g)", "electronic energy, and free energy at 200, 300 and 400 °C with each gas at 1 bar, in eV": {"rev-vdW-DF2": [9.46, -2.31, -4.2, -6.12], "r²SCAN+rVV10": [10.93, -0.85, -2.74, -4.65], "optB88-vdW": [8.5, -3.28, -5.17, -7.08], "RPBE": [7.97, -3.81, -5.69, -7.61]}, "agreement": "The functionals agree on the sign at 300 °C, where they differ by up to 2.95 eV, or 66% of its mean size.", "by_other_methods": {"about": "Enthalpy at 298 K, partly from measurement. The gases and the solid's free atoms are in each method, in Gaussians, with rev-vdW-DF2's vibrations. The atoms condense by their elements' measured enthalpies of sublimation (CRC Handbook, 2000), and a compound forms from its elements in rev-vdW-DF2. It has no spin–orbit coupling, whose lowering of a heavy atom would put deposition further downhill. No rate or simulation uses it. Against the tabulated enthalpies of 12 reductions of gaseous halides and oxides by H₂, the mean absolute error was 0.46 eV (20% of the mean size) in ωB97M-V, 0.55 (23%) in ωB97M(2) and 0.35 (15%) in CCSD(T). So ωB97M-V missed our pass mark (0.5 eV and 15%). On the 26 reactions by which the slabs' methods were checked, the mean absolute error was 0.72 eV (21% of the mean size) in ωB97M-V, 0.85 (25%) in ωB97M(2) and 0.32 (9.4%) in CCSD(T). On the 3 that burn ligands, the mean absolute error was 1.68 eV (2.7% of the mean size) in ωB97M-V, 1.68 (2.7%) in ωB97M(2) and 0.32 (2.1%) in CCSD(T) (on the 1 that gave a value). No scored case had Rh or Ir.", "enthalpy_at_25_°C_eV": {"CCSD(T)": 5.11, "ωB97M-V": 6.07, "ωB97M(2)": 5.83}}}, "doses": [{"dose": "Rh(CH2CHCHCH2)Cp", "sum": "Rh(CH2CHCHCH2)Cp(g) → Rh(s) + CCHCHCHC* + CCHCHC* + 3 H2(g)", "steps": [{"step": "Rh(CH2CHCHCH2)Cp(g) → Rh(CH2CHCHCH2)(Cp)*", "rev-vdW-DF2": [-2.83, 0.0, 3.7, 3.7, 3.7], "r²SCAN+rVV10": [-3.29, 0.0, 3.7, 3.7, 3.7], "optB88-vdW": [-2.8, 0.0, 3.7, 3.7, 3.7], "RPBE": [-0.57, 0.0, 3.7, 3.7, 3.5]}, {"step": "Rh(CH2CHCHCH2)(Cp)* → Rh(CH2CHCHCH2)* + (Cp)*", "rev-vdW-DF2": [-0.59, 0.0, 12.3, 12.3, 12.3], "r²SCAN+rVV10": [-0.69, 0.0, 12.3, 12.3, 12.3], "optB88-vdW": [-0.6, 0.0, 12.5, 12.5, 12.4], "RPBE": [-0.5, 0.0, 12.6, 12.6, 12.5], "bonds_at_the_saddle": "Rh–C 2.68 Å", "log10_prefactor": 12.3}, {"step": "(Cp)* → CHCHCHCHCH*", "rev-vdW-DF2": [0.36, 1.14, 1.6, 3.6, 5.0], "r²SCAN+rVV10": [0.31, 1.17, 1.3, 3.3, 4.8], "optB88-vdW": [0.44, 1.2, 0.9, 3.0, 4.5], "RPBE": [0.47, 1.23, 0.6, 2.8, 4.3], "bonds_at_the_saddle": "C–C 1.99 Å", "log10_prefactor": 13.6}, {"step": "Rh(CH2CHCHCH2)* → Rh(CH2CHCHCH)* + H*", "rev-vdW-DF2": [-0.21, 0.44, 9.5, 10.0, 10.4], "r²SCAN+rVV10": [-0.3, 0.39, 10.0, 10.5, 10.8], "optB88-vdW": [-0.1, 0.59, 7.9, 8.7, 9.3], "RPBE": [0.11, 0.63, 7.4, 8.3, 8.9], "bonds_at_the_saddle": "C–H 1.60 Å", "log10_prefactor": 13.9}, {"step": "Rh(CH2CHCHCH)* → Rh* + CH2CHCHCH*", "rev-vdW-DF2": [0.23, 0.53, 7.6, 8.6, 9.2], "r²SCAN+rVV10": [0.28, 0.53, 7.5, 8.5, 9.2], "optB88-vdW": [0.24, 0.55, 7.3, 8.3, 9.0], "RPBE": [0.22, 0.6, 6.8, 7.9, 8.6], "bonds_at_the_saddle": "Rh–C 2.73 Å", "log10_prefactor": 13.2}, {"step": "CHCHCHCHCH* → CHCHCHCHC* + H*", "rev-vdW-DF2": [-0.25, 0.33, 10.6, 11.1, 11.4], "r²SCAN+rVV10": [-0.31, 0.31, 10.8, 11.2, 11.5], "optB88-vdW": [-0.2, 0.38, 10.0, 10.6, 11.0], "RPBE": [-0.22, 0.37, 10.2, 10.7, 11.1], "bonds_at_the_saddle": "C–H 1.57 Å", "log10_prefactor": 13.9}, {"step": "CHCHCHCHC* → CCHCHCHC* + H*", "rev-vdW-DF2": [-0.23, 0.39, 10.6, 11.1, 11.6], "r²SCAN+rVV10": [-0.3, 0.35, 11.0, 11.5, 11.9], "optB88-vdW": [-0.21, 0.42, 10.2, 10.8, 11.3], "RPBE": [-0.27, 0.37, 10.8, 11.3, 11.7], "bonds_at_the_saddle": "C–H 1.50 Å", "log10_prefactor": 14.5}, {"step": "CH2CHCHCH* → CH2CHCHC* + H*", "rev-vdW-DF2": [-0.17, 0.39, 10.1, 10.7, 11.1], "r²SCAN+rVV10": [-0.27, 0.33, 10.7, 11.2, 11.5], "optB88-vdW": [-0.09, 0.47, 9.2, 9.9, 10.4], "RPBE": [-0.13, 0.43, 9.6, 10.2, 10.7], "bonds_at_the_saddle": "C–H 1.56 Å", "log10_prefactor": 14.1}, {"step": "CH2CHCHC* → CHCHCHC* + H*", "rev-vdW-DF2": [-0.03, 0.61, 7.8, 8.7, 9.3], "r²SCAN+rVV10": [-0.11, 0.59, 8.1, 8.9, 9.5], "optB88-vdW": [0.13, 0.73, 6.5, 7.6, 8.4], "RPBE": [0.15, 0.76, 6.3, 7.4, 8.2], "bonds_at_the_saddle": "C–H 1.62 Å", "log10_prefactor": 14.1}, {"step": "CHCHCHC* → CCHCHC* + H*", "rev-vdW-DF2": [-0.25, 0.33, 10.8, 11.2, 11.5], "r²SCAN+rVV10": [-0.31, 0.3, 11.0, 11.4, 11.7], "optB88-vdW": [-0.21, 0.38, 10.2, 10.7, 11.1], "RPBE": [-0.23, 0.36, 10.4, 10.9, 11.3], "bonds_at_the_saddle": "C–H 1.57 Å", "log10_prefactor": 14.1}, {"step": "2 H* → H2*, with no saddle by assumption", "times": "3", "note": "Many starts of H2* fell apart as they relaxed on the learned potential PET-MAD, so the simulation lets it split and rejoin with no saddle, beside any path that has one. DFT didn't test that.", "reaction_energy_eV": {"rev-vdW-DF2": 0.57, "r²SCAN+rVV10": 0.62, "optB88-vdW": 0.53, "RPBE": 0.53}}, {"step": "H2* → H2(g)", "times": "3", "rev-vdW-DF2": [0.47, 0.47, 9.4, 10.2, 10.7], "r²SCAN+rVV10": [0.65, 0.65, 7.4, 8.6, 9.3], "optB88-vdW": [0.39, 0.39, 10.3, 10.9, 11.3], "RPBE": [0.22, 0.22, 12.0, 12.3, 12.6], "log10_prefactor": 14.3}, {"step": "Rh* → Rh(s)", "reaction_energy_eV": {"rev-vdW-DF2": -1.55, "r²SCAN+rVV10": -1.62, "optB88-vdW": -1.47, "RPBE": -1.36}}]}, {"dose": "N2H4", "sum": "CCHCHCHC* + CCHCHC* + 9/2 N2H4(g) → 9 HCN(g) + 7 H2(g)", "steps": [{"step": "CCHCHCHC* → CHCHCHC* + C*", "rev-vdW-DF2": [0.58, 1.68, -4.7, -1.6, 0.5], "r²SCAN+rVV10": [0.44, 1.68, -4.7, -1.7, 0.5], "optB88-vdW": [0.71, 1.69, -4.8, -1.8, 0.4], "RPBE": [0.76, 1.72, -5.2, -2.0, 0.2], "bonds_at_the_saddle": "C–C 2.31 Å", "log10_prefactor": 13.1}, {"step": "CHCHCHC* → CCHCHC* + H*", "values": "as above"}, {"step": "CCHCHC* → CHCHC* + C*", "times": "2", "rev-vdW-DF2": [0.54, 1.53, -2.7, 0.0, 2.0], "r²SCAN+rVV10": [0.39, 1.54, -2.8, 0.0, 1.9], "optB88-vdW": [0.56, 1.56, -3.1, -0.3, 1.7], "RPBE": [0.59, 1.58, -3.3, -0.4, 1.6], "bonds_at_the_saddle": "C–C 2.08 Å", "log10_prefactor": 13.5}, {"step": "N2H4(g) → N2H4*", "times": "9/2", "rev-vdW-DF2": [-1.56, 0.0, 5.2, 5.1, 5.1], "r²SCAN+rVV10": [-1.76, 0.0, 5.2, 5.1, 5.1], "optB88-vdW": [-1.52, 0.0, 5.2, 5.1, 5.1], "RPBE": [-0.6, 0.0, 5.2, 5.1, 5.1]}, {"step": "CHCHC* → CHC* + CH*", "times": "2", "rev-vdW-DF2": [-0.07, 1.14, 2.0, 4.1, 5.5], "r²SCAN+rVV10": [-0.16, 1.19, 1.5, 3.6, 5.1], "optB88-vdW": [0.0, 1.17, 1.7, 3.8, 5.2], "RPBE": [-0.01, 1.18, 1.6, 3.7, 5.2], "bonds_at_the_saddle": "C–C 2.00 Å", "log10_prefactor": 14.1}, {"step": "N2H4* → 2 NH2*", "times": "9/2", "rev-vdW-DF2": [-1.3, 0.39, 9.8, 10.4, 10.8], "r²SCAN+rVV10": [-1.44, 0.49, 8.8, 9.5, 10.1], "optB88-vdW": [-1.33, 0.33, 10.4, 10.9, 11.2], "RPBE": [-1.26, 0.33, 10.4, 10.9, 11.2], "bonds_at_the_saddle": "N–N 2.05 Å", "log10_prefactor": 13.8}, {"step": "CHC* → CH* + C*", "times": "2", "rev-vdW-DF2": [-0.45, 0.87, 3.6, 5.2, 6.3], "r²SCAN+rVV10": [-0.57, 0.85, 3.9, 5.4, 6.5], "optB88-vdW": [-0.45, 0.86, 3.7, 5.2, 6.3], "RPBE": [-0.42, 0.87, 3.6, 5.1, 6.3], "bonds_at_the_saddle": "C–C 2.29 Å", "log10_prefactor": 12.8}, {"step": "NH2* → NH* + H*", "times": "9", "rev-vdW-DF2": [-0.28, 0.91, 5.2, 6.6, 7.6], "r²SCAN+rVV10": [-0.34, 0.91, 5.1, 6.5, 7.6], "optB88-vdW": [-0.22, 0.98, 4.4, 6.0, 7.1], "RPBE": [-0.19, 1.01, 4.0, 5.7, 6.8], "bonds_at_the_saddle": "N–H 1.41 Å", "log10_prefactor": 14.6}, {"step": "CH* → C* + H*", "times": "4", "rev-vdW-DF2": [0.28, 1.03, 3.5, 5.2, 6.4], "r²SCAN+rVV10": [0.17, 0.98, 3.9, 5.6, 6.8], "optB88-vdW": [0.35, 1.09, 2.8, 4.6, 5.9], "RPBE": [0.37, 1.1, 2.7, 4.5, 5.9], "bonds_at_the_saddle": "C–H 1.61 Å", "log10_prefactor": 14.2}, {"step": "NH* → H* + N*", "times": "9", "rev-vdW-DF2": [0.08, 1.17, 2.4, 4.3, 5.7], "r²SCAN+rVV10": [-0.01, 1.18, 2.2, 4.2, 5.6], "optB88-vdW": [0.15, 1.23, 1.8, 3.8, 5.3], "RPBE": [0.13, 1.2, 2.0, 4.0, 5.4], "bonds_at_the_saddle": "N–H 1.46 Å", "log10_prefactor": 14.6}, {"step": "C* + N* → CN*", "times": "9", "rev-vdW-DF2": [0.47, 1.88, -6.2, -2.8, -0.4], "r²SCAN+rVV10": [0.58, 2.05, -8.1, -4.3, -1.6], "optB88-vdW": [0.36, 1.87, -6.2, -2.8, -0.3], "RPBE": [0.3, 1.81, -5.5, -2.2, 0.2], "bonds_at_the_saddle": "C–N 1.84 Å", "log10_prefactor": 13.7}, {"step": "CN* + H* → HCN*", "times": "9", "rev-vdW-DF2": [-0.02, 0.82, 4.6, 6.1, 7.2], "r²SCAN+rVV10": [0.11, 0.87, 4.0, 5.6, 6.8], "optB88-vdW": [-0.05, 0.84, 4.4, 5.9, 7.0], "RPBE": [-0.04, 0.81, 4.6, 6.1, 7.2], "bonds_at_the_saddle": "C–H 1.44 Å", "log10_prefactor": 13.3}, {"step": "HCN* → HCN(g)", "times": "9", "rev-vdW-DF2": [1.53, 1.53, 0.9, 3.6, 5.5], "r²SCAN+rVV10": [1.79, 1.79, -1.9, 1.4, 3.6], "optB88-vdW": [1.42, 1.42, 2.1, 4.7, 6.4], "RPBE": [0.79, 0.79, 8.8, 10.2, 11.1], "log10_prefactor": 17.1}, {"step": "2 H* → H2*", "times": "7", "rev-vdW-DF2": [0.57, 0.59, 7.6, 8.9, 9.8], "r²SCAN+rVV10": [0.62, 0.63, 7.1, 8.5, 9.4], "optB88-vdW": [0.53, 0.57, 8.1, 9.3, 10.1], "RPBE": [0.53, 0.55, 8.1, 9.3, 10.1], "bonds_at_the_saddle": "H–H 1.17 Å", "log10_prefactor": 14.1}, {"step": "H2* → H2(g)", "times": "7", "values": "as above"}]}]}, "competing_reactions": {"fastest_steps_of_each_reactant_and_ligand": {"Rh(CH2CHCHCH2)(Cp)*": [{"step": "Rh(CH2CHCHCH2)(Cp)* → Rh(CH2CHCHCH2)* + (Cp)*", "values": "as above"}, {"step": "Rh(CH2CHCHCH2)(Cp)* → Rh(cyclo[CCHCHCHCH])(CH2CHCHCH2)* + H*", "rev-vdW-DF2": [-0.86, 0.54, 8.0, 8.8, 9.4], "r²SCAN+rVV10": [-1.03, 0.54, 7.9, 8.8, 9.3], "optB88-vdW": [-0.76, 0.58, 7.6, 8.4, 9.1], "RPBE": [-0.59, 0.69, 6.4, 7.4, 8.2], "bonds_at_the_saddle": "C–H 1.60 Å", "log10_prefactor": 13.5}, {"step": "Rh(CH2CHCHCH2)(Cp)* → Rh(CH2CHCHCH)(Cp)* + H*", "note": "Its top is the highest of several saddles.", "rev-vdW-DF2": [-0.66, 0.63, 7.7, 8.6, 9.2], "r²SCAN+rVV10": [-0.72, 0.57, 8.3, 9.0, 9.6], "optB88-vdW": [-0.61, 0.76, 6.3, 7.4, 8.1], "RPBE": [-0.7, 0.95, 4.3, 5.7, 6.7], "bonds_at_the_saddle": "C–H 1.59 Å", "log10_prefactor": 14.1}, {"step": "Rh(CH2CHCHCH2)(Cp)* → Rh(CH2CHCHCH2)Cp(g)", "rev-vdW-DF2": [2.83, 2.83, -12.5, -7.3, -3.7], "r²SCAN+rVV10": [3.29, 3.29, -17.4, -11.3, -7.1], "optB88-vdW": [2.8, 2.8, -12.2, -7.0, -3.4], "RPBE": [0.57, 0.57, 11.6, 12.6, 13.1], "log10_prefactor": 17.6}], "N2H4*": [{"step": "N2H4* → 2 NH2*", "values": "as above"}, {"step": "N2H4* → NH2NH* + H*", "rev-vdW-DF2": [-0.4, 0.83, 5.9, 7.1, 8.0], "r²SCAN+rVV10": [-0.5, 0.88, 5.4, 6.7, 7.6], "optB88-vdW": [-0.35, 0.86, 5.7, 6.9, 7.8], "RPBE": [-0.28, 0.88, 5.5, 6.7, 7.6], "bonds_at_the_saddle": "N–H 1.57 Å", "log10_prefactor": 14.4}, {"step": "N2H4* → N2H4(g)", "rev-vdW-DF2": [1.56, 1.56, 1.1, 3.8, 5.7], "r²SCAN+rVV10": [1.76, 1.76, -1.0, 2.1, 4.2], "optB88-vdW": [1.52, 1.52, 1.6, 4.2, 6.0], "RPBE": [0.6, 0.6, 11.4, 12.3, 12.9], "log10_prefactor": 17.6}], "CH2CHCHCH2*": [{"step": "CH2CHCHCH2* → CH2CHCCH2* + H*", "rev-vdW-DF2": [-0.04, 0.43, 9.8, 10.3, 10.7], "r²SCAN+rVV10": [-0.06, 0.43, 9.8, 10.3, 10.7], "optB88-vdW": [0.06, 0.53, 8.7, 9.5, 10.0], "RPBE": [0.1, 0.58, 8.2, 9.0, 9.6], "bonds_at_the_saddle": "C–H 1.61 Å", "log10_prefactor": 14.1}, {"step": "CH2CHCHCH2* → CH2CHCHCH* + H*", "rev-vdW-DF2": [-0.11, 0.5, 8.8, 9.5, 10.0], "r²SCAN+rVV10": [-0.14, 0.5, 8.7, 9.4, 9.9], "optB88-vdW": [-0.01, 0.6, 7.7, 8.6, 9.2], "RPBE": [0.05, 0.65, 7.2, 8.1, 8.8], "bonds_at_the_saddle": "C–H 1.59 Å", "log10_prefactor": 13.8}, {"step": "CH2CHCHCH2* → CH2CHCHCH2(g)", "rev-vdW-DF2": [2.32, 2.32, -6.1, -2.0, 1.0], "r²SCAN+rVV10": [2.73, 2.73, -10.5, -5.5, -2.1], "optB88-vdW": [2.23, 2.23, -5.2, -1.1, 1.7], "RPBE": [0.99, 0.99, 8.0, 9.7, 10.9], "log10_prefactor": 18.4}], "(Cp)*": [{"step": "(Cp)* → cyclo[CCHCHCHCH]* + H*", "rev-vdW-DF2": [0.69, 1.13, 2.8, 4.7, 6.0], "r²SCAN+rVV10": [0.66, 1.16, 2.6, 4.5, 5.9], "optB88-vdW": [0.74, 1.19, 2.3, 4.2, 5.6], "RPBE": [0.74, 1.19, 2.3, 4.2, 5.6], "bonds_at_the_saddle": "C–H 1.71 Å", "log10_prefactor": 14.7}, {"step": "(Cp)* → CHCHCHCHCH*", "values": "as above"}]}, "the_precursor_alone": {"about": "One dose and purge of the precursor on the clean face at 400 °C, in rev-vdW-DF2's simulation.", "gases_given_off_less_taken_up_per_nm2": {"H2(g)": 5.2, "Rh(CH2CHCHCH2)Cp(g)": -1.8, "CpH(g)": 0.04, "CH2CHCHCH2(g)": 0.021}, "left_on_each_nm2": {"CCHCHCHC*": 1.8, "CCHCHC*": 1.7}, "one_of_its_routes": "Rh(CH2CHCHCH2)Cp(g) → Rh(s) + CCHCHCHC* + CCHCHC* + 3 H2(g)", "steps": [{"step": "Rh(CH2CHCHCH2)Cp(g) → Rh(CH2CHCHCH2)(Cp)*", "values": "as above"}, {"step": "Rh(CH2CHCHCH2)(Cp)* → Rh(CH2CHCHCH2)* + (Cp)*", "values": "as above"}, {"step": "(Cp)* → CHCHCHCHCH*", "values": "as above"}, {"step": "Rh(CH2CHCHCH2)* → Rh(CH2CHCHCH)* + H*", "values": "as above"}, {"step": "Rh(CH2CHCHCH)* → Rh* + CH2CHCHCH*", "values": "as above"}, {"step": "CHCHCHCHCH* → CHCHCHCHC* + H*", "values": "as above"}, {"step": "CHCHCHCHC* → CCHCHCHC* + H*", "values": "as above"}, {"step": "CH2CHCHCH* → CH2CHCHC* + H*", "values": "as above"}, {"step": "CH2CHCHC* → CHCHCHC* + H*", "values": "as above"}, {"step": "CHCHCHC* → CCHCHC* + H*", "values": "as above"}, {"step": "2 H* → H2*, with no saddle by assumption", "times": "3", "values": "as above"}, {"step": "H2* → H2(g)", "times": "3", "values": "as above"}, {"step": "Rh* → Rh(s)", "values": "as above"}]}, "by_thermodynamics": {"about": "Each reactant's most favourable overall reaction by itself or with the film, whatever its rate, among the calculated solids and this network's gases, by rev-vdW-DF2's free energy at 300 °C.", "Rh(CH2CHCHCH2)Cp": {"reaction": "Rh(CH2CHCHCH2)Cp(g) → Rh(s) + 25/4 C(s) + 11/4 CH4(g)", "electronic energy, and free energy at 200, 300 and 400 °C with each gas at 1 bar, in eV": {"rev-vdW-DF2": [-4.74, -5.7, -5.88, -6.05], "r²SCAN+rVV10": [-4.87, -5.83, -6.01, -6.18], "optB88-vdW": [-4.88, -5.84, -6.02, -6.19], "RPBE": [-3.77, -4.73, -4.91, -5.08]}, "agreement": "The functionals agree on the sign at 300 °C, where they differ by up to 1.11 eV, or 19% of its mean size."}, "N2H4": {"reaction": "N2H4(g) → 2 H2(g) + N2(g)", "electronic energy, and free energy at 200, 300 and 400 °C with each gas at 1 bar, in eV": {"rev-vdW-DF2": [-0.21, -1.88, -2.13, -2.38], "r²SCAN+rVV10": [-0.06, -1.73, -1.98, -2.23], "optB88-vdW": [-0.34, -2.0, -2.25, -2.51], "RPBE": [-0.4, -2.07, -2.32, -2.57]}, "agreement": "The functionals agree on the sign at 300 °C, where they differ by up to 0.34 eV, or 16% of its mean size."}}, "decomposition_in_the_gas": {"method": "Single points in Gaussian bases in our DFT code, on PBE0-D3(BJ) structures, for the single steps that a search with the learned potential OrbMol-v2 found likeliest. Saddles have transition-state theory's rates, and bonds that break without one a ceiling, from rejoining at every collision. The rates are for 10 Pa of the vapour in 100 Pa of N2, and are forward ones alone, so less is lost where the products rejoin. Surfaces, chains and routes of several steps aren't counted, and can be far faster. Against 5 measured rates of silanes' and aluminium alkyls' eliminations at high pressure, the rates were off by a mean factor of 18.1 in ωB97M-V, 19.8 in PBE0-D3(BJ) and 86.0 in r²SCAN-D4. As free-energy barriers, in ωB97M-V, 8 differences between them of over 0.2 eV (0.68 on average) were 29% off, and 100% had the right sign. So ωB97M-V missed our pass mark (tenfold, with differences under 50% off and 85% right in sign). No transition metal's rate was checked, nor the slowing at low pressure. These rates aren't in the simulation.", "Rh(CH2CHCHCH2)Cp": {"fastest_at_400_°C": "Rh(CH2CHCHCH2)Cp → RhCp + CH2CHCHCH2", "doubts": ["Some of these results are doubtful; see the notes after them."], "log10 of a ceiling on the calculated channels' forward rate per second at 200, 300 and 400 °C": {"ωB97M-V": [-13.3, -7.4, -3.3], "PBE0-D3(BJ)": [-15.5, -9.2, -4.9], "r²SCAN-D4": [-17.8, -11.2, -6.5], "ωB97M(2)": [-20.0, -13.0, -8.1], "CCSD(T)": [-18.4, -11.7, -6.9]}, "notes_on_the_results": {"doubts": ["The fastest channel, Rh(CH2CHCHCH2)Cp → RhCp + CH2CHCHCH2, needs a change of spin, so its real rate may be lower by many powers of ten.", "ωB97M-V's energy of Rh(CH2CHCHCH2)Cp → RhCp + CH2CHCHCH2 is 47 kJ/mol below CCSD(T)'s 361 (both electronic), so the main value is unsure."]}}, "N2H4": {"fastest_at_400_°C": "N2H4 → 2 NH2", "doubts": ["The total lacks N2H4 → NHNH + H2, which has no rate but may be faster."], "log10 of a ceiling on the calculated channels' forward rate per second at 200, 300 and 400 °C": {"ωB97M-V": [-16.7, -11.6, -8.0], "PBE0-D3(BJ)": [-16.1, -11.1, -7.6], "r²SCAN-D4": [-13.5, -9.0, -5.9], "ωB97M(2)": [-16.8, -11.7, -8.1], "CCSD(T)": [-15.6, -10.7, -7.3]}}}}, "simulated_growth": {"about": "Simulated every 25 °C. Growth is the metal's atoms a nm² in the last cycle, and counts from 0.15. It's unlimited, as in chemical vapour deposition, if it's over 30 or if a dose of the precursor by itself still deposits over a quarter as much after 200 to 1,900 s of it, on the shared steps, which lack any traps or routes that this cycle's add. That deposit may then still be changing, by tenfold or more. What one reactant deposits otherwise is named at about that share, and etching is a net loss of the metal. Such rates assume an endless supply of gas. Self-limited growth needn't be saturated, since the cycle may clear the residues that stop a reactant by itself. A window is where growth is self-limited, the metal's share of the deposit is within 9 at.% of the film's, the precursor doesn't go on depositing with its residues, and no foreign solid is named. One is named only if it's favoured at the end of every dose (in unlimited growth, of the precursor's), among the elements and the incomplete set of compounds, nearly all binary, that were calculated. The face also has to hold over one atom a nm² of each of its foreign elements, even if only in whole ligands, so a solid may be favoured within a window too. Of several, the one that gains most for each of its atoms is named, though another may be more stable. Wherever growth passed those tests as self-limited, up to five cycles were also run with the precursor's dose 100 times as long, and likewise with that of any co-reactant with Al or Zn. The precursor's part of a deposit is its metal, and that co-reactant's is all the rest. Unless that part was then under 4.5 atoms a nm², or under 7.5 times the usual growth, whole runs followed with the dose 10 and 100 times as long, and one that swings gives its mean. A rise from one length to the next is steep if each usual dose's length adds over 0.15 atoms a nm², and over a quarter of the usual growth. Growth doesn't count as self-limited where that part passes 45 atoms a nm² (80 for the precursor on a metal, with a co-reactant of Si or B, or with one of Al or Zn where the precursor alone deposits under 0.15) with or after a steep rise, even if it then levels off. Where the hundredfold dose gave under 45, but over 13.5 and over 22.5 times the usual growth, a dose 1,000 times as long was run too, which counts only if its own rise is steep. All those runs start from the clean face, which a longer dose can poison sooner, so a rise can be missed. The amounts are given up to 400 °C, and not for the further runs. All four functionals put every checked deposition from a halide, a carbonyl or RuO4 too far uphill, by about half of its enthalpy's mean size, so a lack of growth, or etching, may be false even where they agree.", "doubt": "As the precursor lands, a ligand already lets go of much of its hold on the metal, so its binding includes that, and its first barriers aren't those of the whole molecule. Whether a search finds such a form is partly chance, and can make similar precursors' binding differ by over 2 eV. The precursor's carbon has no sink in the model's main runs, so any that stays shuts the face, and limits the growth by assumption. A lack of deposition by the precursor alone, or a window's upper end, is therefore no sign that it's stable. In the other limit, if its carbon can also become graphite with no barrier, which may be too easy, the precursor alone first goes on depositing at 450 °C in rev-vdW-DF2. Only bare C atoms and chains become graphite, so any other fragments can jam the face, and delay that by over 100 K. Whether rev-vdW-DF2 has a window rests on which adsorbates are assumed to crowd each other.", "rev-vdW-DF2": {"outcomes": {"50 to 325 °C": "no growth of Rh, with solid C favoured", "350 to 600 °C": "self-limited growth", "625 °C": "growth; the deposit rises steeply with a longer dose of Rh(CH2CHCHCH2)Cp, to several layers", "650 °C": "unlimited growth, with solid C favoured"}, "°C": [100, 150, 200, 250, 300, 350, 400], "Rh in a cycle": [0, 0, 0, 0, 0, 0.91, 1.8], "Rh from the precursor alone, with no sink for its carbon": [0, 0, 0, 0, 0, 0, 0.0073], "Rh from the precursor alone, if its residues can form solids, and its carbon graphite, with no barrier": [0, 0, 0, 0, 0.0086, 0, 0], "still_changing_in_the_last_cycle": "300 °C", "C left in broken ligands by its first dose": [12, 13, 14, 15, 15, 16, 16], "at_325_°C_where_the_cycles_give_no_growth": {"left_on_each_nm2": {"N*": 6.4, "CCHCHCHC*": 4.0}, "most_limiting_step": "N2H4* → NH2NH* + H*, in the dose and purge of N2H4. Its barrier on the bare face is 0.83 eV. Made ten times faster both ways, it raises the growth a few cycles later from 0.00042 to 0.0011, the most of 48 tried that pile up no residue. Over the last 20 of 200 more cycles the mean growth is 0.0021 with that haste, and 0.00042 without."}}, "r²SCAN+rVV10": {"outcomes": {"50 to 375 °C": "no growth of Rh, with solid C favoured", "400 to 625 °C": "self-limited growth", "650 °C": "unlimited growth, with solid C favoured"}, "°C": [100, 150, 200, 250, 300, 350, 400], "Rh in a cycle": [0, 0, 0, 0, 0, 0, 2.0], "Rh from the precursor alone, with no sink for its carbon": [0, 0, 0, 0, 0, 0, 0], "Rh from the precursor alone, if its residues can form solids, and its carbon graphite, with no barrier": [0, 0, 0, 0, 0.011, 0, 0], "C left in broken ligands by its first dose": [15, 15, 15, 16, 17, 17, 18], "at_375_°C_where_the_cycles_give_no_growth": {"left_on_each_nm2": {"N*": 6.5, "CCHCHCHC*": 4.0}, "most_limiting_step": "N2H4* → NH2NH* + H*, in the dose and purge of N2H4. Its barrier on the bare face is 0.88 eV. Made ten times faster both ways, it raises the growth a few cycles later from 0.0022 to 0.011, the most of 49 tried that pile up no residue. Over the last 20 of 200 more cycles the mean growth is 0.012 with that haste, and 0.0022 without."}}, "optB88-vdW": {"outcomes": {"50 to 325 °C": "no growth of Rh, with solid C favoured", "350 °C": "self-limited growth, with solid C favoured", "375 to 550 °C": "self-limited growth", "575 °C": "growth; the deposit rises steeply with a longer dose of Rh(CH2CHCHCH2)Cp, to several layers", "600 to 650 °C": "unlimited growth, with solid C favoured"}, "°C": [100, 150, 200, 250, 300, 350, 400], "Rh in a cycle": [0.016, 0, 0, 0, 0, 0.97, 1.8], "Rh from the precursor alone, with no sink for its carbon": [0.015, 0, 0, 0, 0, 0, 0.0091], "Rh from the precursor alone, if its residues can form solids, and its carbon graphite, with no barrier": [0.015, 0, 0, 0, 0.0079, 0, 0], "still_changing_in_the_last_cycle": "75 to 100 and 300 °C", "C left in broken ligands by its first dose": [7.2, 12, 13, 14, 14, 14, 14], "at_325_°C_where_the_cycles_give_no_growth": {"left_on_each_nm2": {"N*": 6.5, "CCHCHCHC*": 4.0}, "most_limiting_step": "None was found within a few cycles, but making CCHCHCHC* → CHCHCHC* + C* ten times faster both ways helps later. Over the last 20 of 200 more cycles the mean growth is 0.00086 with that haste, and 0.00012 without. No other step was followed so long."}}, "RPBE": {"outcomes": {"50 to 325 °C": "no growth of Rh, with solid C favoured", "350 °C": "self-limited growth, with solid C favoured", "375 to 650 °C": "self-limited growth"}, "°C": [100, 150, 200, 250, 300, 350, 400], "Rh in a cycle": [0, 0, 0, 0, 0.008, 0.75, 1.2], "Rh from the precursor alone, with no sink for its carbon": [0, 0, 0, 0, 0, 0, 0], "Rh from the precursor alone, if its residues can form solids, and its carbon graphite, with no barrier": [0, 0, 0, 0.0086, 0, 0.059, 1.7], "C left in broken ligands by its first dose": [4.3, 8.5, 9.8, 11, 10, 8.9, 7.5], "at_325_°C_where_the_cycles_give_no_growth": {"left_on_each_nm2": {"N*": 5.7, "CCHCHCHC*": 2.5}, "most_limiting_step": "CCHCHCHC* → CHCHCHC* + C*, in the dose and purge of N2H4. Its barrier on the bare face is 1.72 eV. Made ten times faster both ways, it raises the growth a few cycles later from 0.043 to 0.57, the most of 33 tried that pile up no residue. Over the last 20 of 200 more cycles the mean growth is 0.91 with that haste, and 0.043 without."}}, "rev-vdW-DF2, if every adsorbate crowds every other": {"50 to 400 °C": "no growth of Rh, with solid C favoured", "425 to 500 °C": "self-limited growth, with solid C favoured", "525 to 600 °C": "self-limited growth", "625 to 650 °C": "unlimited growth, with solid C favoured"}}, "one_simulated_cycle": {"about": "Cycle 4 of rev-vdW-DF2's simulation at 375 °C, on each nm². Only the largest amounts are given.", "doses": [{"dose": "Rh(CH2CHCHCH2)Cp", "gases_given_off_less_taken_up": {"H2(g)": 5.2, "Rh(CH2CHCHCH2)Cp(g)": -1.8, "HCN(g)": 0.55, "CpH(g)": 0.091, "N2(g)": 0.088, "CH2CHCHCH2(g)": 0.02}, "left_after_its_purge": {"N*": 4.5, "CCHCHCHC*": 1.7, "CCHCHC*": 1.6, "CN*": 0.24}}, {"dose": "N2H4", "gases_given_off_less_taken_up": {"H2(g)": 1900, "N2H4(g)": -1100, "N2(g)": 800, "NHNH(g)": 300, "HCN(g)": 15, "NH3(g)": 0.57, "C2H2(g)": 0.0059}, "left_after_its_purge": {"N*": 5.4, "CN*": 0.058}}]}, "simulated_window_up_to_400_°C": {"rev-vdW-DF2": "350 to 400 °C", "r²SCAN+rVV10": "400 °C", "optB88-vdW": "375 to 400 °C", "RPBE": "375 to 400 °C", "agreement": "All have one, and share 400 °C.", "rev-vdW-DF2, if every adsorbate crowds every other": "none", "what the precursor's own deposition leaves of each window if its carbon can also become graphite with no barrier": {"rev-vdW-DF2": "350 to 400 °C", "r²SCAN+rVV10": "400 °C", "optB88-vdW": "375 to 400 °C", "RPBE": "375 °C"}, "caveat": "Within rev-vdW-DF2's window, a long dose of the precursor by itself favours solid C. It might go on decomposing on that solid, which the model can't show, so a real window may end far lower.", "solids_within_a_cycle": "At 375 °C rev-vdW-DF2 favours solid C after Rh(CH2CHCHCH2)Cp, by 0.99 eV an atom. The model keeps such atoms on top, for another dose to remove, so a real film may be less pure, or that solid.", "self-limited growth, without the window's other conditions": {"rev-vdW-DF2": "350 to 400 °C", "r²SCAN+rVV10": "400 °C", "optB88-vdW": "350 to 400 °C", "RPBE": "350 to 400 °C"}}}